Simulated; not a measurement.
{"film": "amorphous In–Zn oxide (In:Zn = 1:3)", "defect": "one H in an oxygen vacancy", "method": "Plane-wave PAW DFT in VASP 6.6.1, with the potentials In_d, Ga_d_GW, Zn, O and H, at 450 eV, in a periodic amorphous cell of about 72 metal atoms, made self-consistent at the one k-point (¼, ¼, ¼). Each run begins with a rough one in PBEsol, which in a charged cell gives a BRMIX warning, as it starts from neutral atoms. Every run is a single point at a structure that r²SCAN relaxed in our DFT code, in a cell that a learned potential had quenched. A defect's structure is a minimum from a search about one site. It needn't be the lowest there, nor its charge the stable one. The cell has one defect for about 100 O, and a uniform background cancels any charge. Its O are matched to the perfect film's by the least movement, which also names any vacant site, and a distance from the defect is from the nearest of that site and its H. r²SCAN and LAK are meta-GGAs, and HSE06 is a screened hybrid. A shift is a core electron's binding energy, as XPS sees it, less its element's mean in the perfect cell. An initial-state shift has no hole, and is that of the depth of r²SCAN's 1s level, for the metals too. A shift with the hole comes from the cost in total energy of taking an electron from one atom's O 1s, In 3d, Ga 2p or Zn 2p shell and out of the cell, while the valence electrons relax, without spin, and the atoms and the other core electrons are held. That cost less the 1s level's depth is set against its mean over eight O, or two atoms of that metal, drawn at random from the perfect cell, and the difference is added to the initial-state shift. A defect's cell is aligned with the perfect one on the levels of the half of the atoms that lie furthest from the defect. The atoms described are any hydroxyl's O, the nearest metal to any H on metal and, where electrons are trapped, the nearby metal or pair of metals whose spheres gain most s electrons in r²SCAN. Beside an H, those must also match the metals that hold the electrons in our DFT code. If that leaves no O or no metal, the most changed one is added, which is that within 4 Å whose 1s level the defect moves most, up or down. In, Ga and Zn count as bonded to O within 2.65, 2.35 and 2.5 Å, and to H within 2.45, 2.2 and 2.25, and H to O within 1.3.", "film's_making": "The film is modelled by 7 cubic, periodic and stoichiometric cells of 153 atoms, with no surface and no hydrogen of their own. A learned potential cooled each from a melt, at 30 K/ps from 1,900 to 700 K, at no pressure. Most compositions were cooled more slowly, but those like this one then tend to crystallise. 3 more of this film's cells were dropped for beginning to crystallise. r²SCAN relaxed the cells to zero pressure, though a cube keeps a shear stress of about 1 GPa, and aged them: it put a vacancy (neutral, and +2) or a proton at each O, or a hydride beside each metal atom, relaxed, undid that and relaxed again, and kept any form that was over 0.04 eV lower with no O–O or metal–metal bond. A wider search can still find lower ones. A sputtered or ALD film isn't made so, and its structure may differ.", "known_errors": "An initial-state shift can have the wrong sign beside a defect: in our first 450 or so defects, r²SCAN's hole added 0.4 to 1.0 eV at a hydroxyl, and took 0.3 to 1.0 eV from a metal with trapped electrons, 0.2 ± 0.1 from a hydride's metal and 0.1 ± 0.2 from an O beside a vacancy. Beside a charged defect that was alone, with no free carriers, the shifts would be roughly 0.2 eV higher for each positive charge and lower for each negative one, which can be 100% of them, and that isn't added. The few drawn atoms leave the zero of the shifts with a hole unsure by about 0.04 eV, or 8% of a shift of 0.5 eV. In five defects' cells, a cutoff of 600 eV or four k-points moved r²SCAN's shifts by at most 0.01 eV, or 2% of their mean size. Between gases, such shifts were within about 5% of those of PySCF with all electrons, though each metal had only two or three gases. No larger cell was tried, and no second code has repeated a film.", "lab_check": "Against hydroxyls' measured O 1s shifts in eight crystalline hydroxides and oxyhydroxides, r²SCAN's were 14% (0.16 eV) off on average, mostly too small, which passes our bar of 25%. LAK's and HSE06's were 12% off. In amorphous InGaZnO₄, ZnGa₂O₄ and ZnAl₂O₄, seven separations of O 1s from a metal's line, less the same in that metal's own oxide, were 92% (0.23 eV) off in r²SCAN, which misses that bar, though the sources themselves scatter by 0.1 to 0.3 eV. The shifts of metal–metal bonds in GaSe and InSe had the right sign and were 33% too small, but are too few for a test. No shift at a vacancy or a hydride was checked.", "series": "XPS shifts: single H atoms in oxygen vacancies in amorphous In–Zn oxide (In:Zn = 1:3)", "cell": {"name": "cell 1, site 89", "atoms_with_no_defect": "In18 Zn54 O81", "side_Å": 12.35, "film's_density_g/cm³": 6.03}, "charge": "−1", "hydrogen_is": "H on metal", "metals_about_the_vacant_site_in_the_perfect_film": "InZn3", "atoms_within_4_Å_of_the_defect_or_described_below,_by_their_numbers_in_this_cell,_xyz_in_Å": "the vacant site: -1.81 0.40 -0.52; H 152: 0.00 0.00 0.00; Zn 63: -0.84 1.45 -0.13; Zn 52: -0.60 -1.08 1.07; Zn 67: -3.24 1.25 -1.12; In 9: -1.70 -0.53 -2.33; Zn 53: 1.50 -1.42 -0.55; O 139: 0.36 -1.11 -2.21; O 107: 1.19 -1.70 1.47; O 142: -0.31 2.04 1.74; O 73: -4.14 1.15 0.66; Zn 60: 2.13 1.58 -0.93; O 91: 0.43 2.57 -1.10; O 124: 2.90 -0.13 -0.34; Zn 58: -3.69 -0.42 1.78; O 105: -1.82 -0.47 2.46; O 125: -4.57 0.09 -1.96; O 95: -1.63 -2.61 0.53; O 78: -1.02 1.17 -3.58; O 147: -3.01 -2.37 -2.07; Zn 27: 1.65 2.10 2.29; Zn 64: 0.87 0.37 -3.44; Zn 50: -3.52 -2.75 -0.25; Zn 56: 1.35 -1.05 3.28; O 120: -2.71 3.81 0.61; Zn 39: -0.35 2.88 -2.88; Zn 37: -0.49 -3.66 -0.61; O 144: -4.09 2.67 -2.49; O 111: 2.59 2.69 0.63; O 100: 1.48 -3.42 -0.69; Zn 30: -3.09 3.90 -1.38; In 17: -1.05 1.21 3.51; O 115: -4.88 -1.66 0.70; Zn 32: -3.96 2.75 1.84", "about_this_form": ["In r²SCAN this form's highest filled level lies over the conduction edge or within 0.3 eV of it, so in a larger cell the band may take its electrons.", "Its H is bonded as at charge +1, and metals nearby trap the two further electrons. Except in Ga-rich films with no In, such forms nearly always lie over their site's form at +1 in HSE06, even with the Fermi level at the conduction edge."], "atoms": [{"line": "O 1s of atom 105", "is": "the most changed O within 4 Å", "neighbours_(and_how_many_O_each_metal_has)": "Zn at 1.94 Å (4 O), Zn at 1.94 Å (3 O), Zn at 1.99 Å (4 O), In at 2.13 Å (5 O)", "from_the_defect_Å": 3.09, "in_the_perfect_film": "Zn at 1.92 Å (4 O), Zn at 1.96 Å (4 O), Zn at 1.97 Å (4 O), In at 2.13 Å (5 O)", "moved_from_there_Å": 0.15, "initial-state_shift_in_r²SCAN_eV": 0.7, "of_which_the_change_from_the_perfect_film_eV": 0.28, "shift_with_the_hole_eV": {"r²SCAN": 0.77, "LAK": 0.79, "HSE06": 0.81}}, {"line": "Zn 2p of atom 52", "is": "the nearest metal to an H on metal", "neighbours": "O at 1.92, 1.94 and 1.94 Å; H at 1.64 Å; nearest metal Zn at 2.68 Å", "from_the_defect_Å": 1.64, "in_the_perfect_film": "O at 1.88, 1.94, 1.96 and 2.02 Å; nearest metal Zn at 2.86 Å", "moved_from_there_Å": 0.52, "initial-state_shift_in_r²SCAN_eV": 0.46, "of_which_the_change_from_the_perfect_film_eV": 0.77, "shift_with_the_hole_eV": {"r²SCAN": -0.01, "LAK": -0.1, "HSE06": -0.03}}, {"line": "Zn 2p of atom 67", "is": "a metal with a share of the trapped electrons", "neighbours": "O at 1.96, 2.00 and 2.15 Å; nearest metal Zn at 2.60 Å", "from_the_defect_Å": 1.76, "in_the_perfect_film": "O at 1.94, 1.96, 1.98 and 2.03 Å; nearest metal Zn at 2.62 Å", "moved_from_there_Å": 0.34, "s_electrons_gained_in_r²SCAN": 0.09, "initial-state_shift_in_r²SCAN_eV": 1.07, "of_which_the_change_from_the_perfect_film_eV": 0.78, "shift_with_the_hole_eV": {"r²SCAN": 0.19, "LAK": 0.12, "HSE06": 0.17}}, {"line": "In 3d of atom 9", "is": "a metal with a share of the trapped electrons", "neighbours": "O at 2.12, 2.14, 2.23 and 2.27 Å; nearest metal Zn at 2.65 Å", "from_the_defect_Å": 2.04, "in_the_perfect_film": "O at 2.10, 2.11, 2.16, 2.19 and 2.20 Å; nearest metal Zn at 2.95 Å", "moved_from_there_Å": 0.12, "s_electrons_gained_in_r²SCAN": 0.08, "initial-state_shift_in_r²SCAN_eV": 0.4, "of_which_the_change_from_the_perfect_film_eV": 0.29, "shift_with_the_hole_eV": {"r²SCAN": -0.1, "LAK": -0.13, "HSE06": -0.12}}], "other_atoms_within_4_Å": {"columns": "the atom (and its neighbours), its distance from the defect in Å, its initial-state shift in r²SCAN, and the change in that from the perfect film, in eV", "rows": ["Zn 63 (2 O and 1 H, was 4 O) 1.48 1.16 0.82", "Zn 53 (4 O and 1 H, was 4 O) 2.14 -0.05 0.21", "O 139 (InZn3) 2.50 -0.14 -0.07", "O 107 (Zn4, was Zn3) 2.55 -0.54 0.09", "O 142 (InZn3) 2.70 0.20 0.01", "O 73 (InZn3) 2.71 0.08 0.14", "Zn 60 (4 O) 2.81 0.01 0.00", "O 91 (Zn4) 2.83 0.02 -0.08", "O 124 (InZn3) 2.93 -0.15 0.09", "Zn 58 (4 O) 3.08 0.26 0.09", "O 125 (In2Zn2) 3.12 -0.19 -0.07", "O 95 (Zn4) 3.12 0.18 0.04", "O 78 (InZn3) 3.26 -0.02 -0.16", "O 147 (In2Zn2) 3.39 0.12 -0.05", "Zn 27 (4 O) 3.52 0.53 0.14", "Zn 64 (4 O) 3.57 0.09 -0.04", "Zn 50 (4 O) 3.59 -0.03 -0.04", "Zn 56 (4 O) 3.70 -0.03 0.15", "O 120 (InZn3, was Zn4) 3.71 0.45 -0.21", "Zn 39 (4 O) 3.72 -0.26 -0.03", "Zn 37 (4 O) 3.74 0.21 0.03", "O 144 (InZn3) 3.77 -0.16 -0.15", "O 111 (InZn3) 3.78 -0.03 0.01", "O 100 (Zn5, was Zn4) 3.79 -0.24 -0.26", "Zn 30 (4 O) 3.83 0.30 -0.05", "In 17 (5 O) 3.86 0.21 0.04", "O 115 (InZn3) 3.89 0.06 -0.08", "Zn 32 (4 O) 3.96 0.23 -0.07"]}, "initial-state_shifts_in_r²SCAN_of_the_cell's_80_O": {"mean_change_from_the_perfect_film_of_the_16_within_4_Å_eV": -0.03, "greatest_eV": {"here": 0.7, "at_the_same_sites_in_the_perfect_film": 0.66}, "number_over_+0.8_eV": {"here": 0, "at_the_same_sites_in_the_perfect_film": 0}}, "rough_addition_to_the_shifts_beside_the_defect_if_it_were_alone,_with_no_background_or_free_carriers,_as_a_point_charge_in_the_film's_calculated_static_permittivity_eV": -0.21, "mean_seconds_for_one_hole_on_16_vCPUs,_with_the_last_two_starting_from_r²SCAN's_orbitals": {"the start in PBEsol": 218, "r²SCAN": 328, "LAK": 531, "HSE06": 2114}, "run_times": ["r²SCAN ground state, with core levels and field gradients, in VASP, 2 runs (153 atoms): 464 to 521 s each on 16 vCPUs (AMD EPYC).", "single points with a core hole in r²SCAN, then LAK, then HSE06, in VASP, 4 runs (153 atoms): 2,397 to 3,906 s each on 16 vCPUs (AMD EPYC, Intel Xeon).", "LAK ground state, with core levels and field gradients, in VASP (153 atoms): 639 s on 16 vCPUs (AMD EPYC).", "HSE06 ground state, with core levels and field gradients, in VASP (153 atoms): 2,898 s on 16 vCPUs (AMD EPYC)."]}